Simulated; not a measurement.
{"formula": "Ti4Zn3Al", "space_group": "Pmmm", "property": "plasma frequency and Fermi velocity", "method": {"name": "r²SCAN", "program": "The DFT code and BoltzTraP2 26.3.1", "known_error": "In our tests on 28 metals, its plasma frequencies missed the measured ones by 13% in the median and were mostly too high, most of all in the magnets Fe and FeSn, at 1.7 and 2.6 times the measured."}, "notes": ["BoltzTraP2 interpolated the bands from 2592 irreducible k-points. The sums over the Fermi surface are at 300 K, without spin–orbit coupling. The plasma frequency is Drude's, unscreened. All electrons are taken to have one mean free path λ, which isn't calculated. Correlations that make electrons heavier are left out.", "These are the figures of the magnetic order that is given, and can change much with that order.", "The remaining notes are on the crystal's structure and ground state.", "r²SCAN can give a metal moments that are too large, or that the real one lacks, and can choose the wrong order."], "values": {"plasma_frequency_eV": 4.07, "rms_fermi_velocity_1e5_m_per_s": 4.67, "resistivity_times_mean_free_path_1e-16_ohm_m2": 14.5, "lowest_plasma_frequency_eV": 3.0, "highest_plasma_frequency_eV": 4.68, "resistivity_times_mean_free_path_along_best_axis_1e-16_ohm_m2": 11.3, "resistivity_times_mean_free_path_along_worst_axis_1e-16_ohm_m2": 22.0}, "structure": {"cell": {"a": 3.967, "b": 3.959, "c": 7.927}, "sites": [["Ti", "1a", 0, 0, 0], ["Ti", "1c", 0, 0, 0.5], ["Ti", "2r", 0, 0.5, 0.2468], ["Zn", "1f", 0.5, 0.5, 0], ["Zn", "2s", 0.5, 0, 0.2505], ["Al", "1h", 0.5, 0.5, 0.5]], "relaxed_in": "r²SCAN", "starting_structure": "a calculated one from the Alexandria database"}, "ground_state": {"method": "r²SCAN", "program": "dft", "energy_above_hull_meV_per_atom": 0, "magnetic_order": "antiferromagnetic"}, "notes_on_the_results": {"notes": ["The plasma frequency is 4.68 eV along b, 4.35 along c and 3.00 along a, with a root mean square of 4.07. On their own k-mesh, these sums have 0.45 states per eV and atom at the Fermi level.", "The resistivity times λ is 11.3 × 10⁻¹⁶ Ω m² along b, 13.7 along c and 22.0 along a, with a harmonic mean of 14.5."]}, "run_times": {"this_property": ["r²SCAN single point with band energies, 13 runs (16 atoms, 480 k-points, spin-polarised): from 27 s (bands at 63 k-points) to 74 s (bands at 489 k-points) on 16 vCPUs (AMD EPYC), summing to 12 min.", "BoltzTraP2, band interpolation and Boltzmann transport, 5 runs (16 atoms, 22 bands): from 5 s (63 irreducible k-points) to 60 s (2,592 irreducible k-points) on 4 vCPUs (AMD EPYC), summing to 84 s.", "Together these used 3.4 vCPU-hours."]}}